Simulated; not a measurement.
{"reaction": "[B(OMe)3]2 → 2 B(OMe)3", "what": "Splitting the dimer of trimethoxyborane, in the gas", "ligands": {"OMe": "methoxo"}, "about": "Each species is calculated as one uncharged molecule in vacuum, in its lowest form found, whatever its form in a real solid, liquid or vapour. Molecules are chosen to fill series, and some have never been made.", "series": ["Splitting the dimer of M(OMe)3, in the gas", "Splitting the dimer of BZ3, in the gas"], "method": {"program": "The DFT code, in Gaussian basis sets, with all electrons and scalar relativity (X2C).", "structures": "Shapes, conformers and spins were searched with the learned potential OrbMol-v2. The lowest few of each spin were then relaxed in PBE0-D3(BJ), which also gave the harmonic vibrations. That used x2c-TZVPPall on C and H, and the energies' basis on other atoms.", "energies": "Single points on those structures, each with a search for lower electronic states, in x2c-TZVPPall (quadruple zeta from K on) with added diffuse functions, and with no counterpoise correction. Open shells are unrestricted, and so is a singlet where that lowers it. Each species has the spin that is lowest in ωB97M-V, which is the main method. ωB97M(2) is a double hybrid.", "CCSD(T)": "On restricted Hartree–Fock orbitals, in x2c-TZVPPall, plus MP2's change on going to x2c-QZVPPall with added diffuse functions. Hf to Hg instead have cc-pwCVTZ-PP and cc-pwCVQZ-PP, with core potentials. The valence is correlated, with any shells just under it, and the rest is frozen. It isn't extrapolated to a complete basis.", "thermal_terms": "An ideal gas at 1 bar, of rigid rotors with PBE0-D3(BJ)'s unscaled harmonic vibrations. The entropy of modes under about 100 cm⁻¹ is damped by Grimme's formula. Only one conformer counts, so entropies and free energies of floppy molecules are rough. All the methods share these terms, and the spin–orbit shift.", "charges_and_bond_orders": "Intrinsic charges and spin populations come from the DFT code's own form of intrinsic atomic orbitals, and bond orders are Wiberg–Mayer indices in similar orbitals.", "spin_orbit_coupling": "Only degenerate radicals' first-order lowering is counted, from their PBE0 orbitals, or for a free atom from the DFT code's built-in PBE atom."}, "check_against_measurements": "This reaction counts as unchecked, as the check had too few cases like it. On 20 measured enthalpies of splitting dimers (halides of Li, Na, K, Al, Ga, In, Sn and Fe, and Al2Me6), ωB97M-V is off by a mean of 5 kJ/mol (3.1%), and passes the marks that were set beforehand.", "check_of_the_search": "Of 139 random reactions that were searched again, with 2.5 times the effort and other random starts, 0 of 263 species and 2 of 32 saddles came out over 4 kJ/mol lower. The largest fall in a barrier was 41 kJ/mol (13%). The reaction enthalpies moved by a mean of 0.1 kJ/mol (0.04%). That leaves out 1 whose repeat hadn't ended.", "products_less_reactants": {"enthalpy_at_298_K_kJ_per_mol": {"ωB97M-V": 25.1, "PBE0-D3(BJ)": 21.8, "r²SCAN-D4": 23.3, "ωB97M(2)": 22.6, "CCSD(T)": 24.8}, "agreement": "The 5 values agree on its sign. They span 3 kJ/mol, or 13% of ωB97M-V's.", "its_parts_kJ_per_mol": {"ωB97M-V electronic energy": 30.8, "spin–orbit shift": 0.0, "PBE0-D3(BJ) zero-point energy": -3.9, "heating to 298 K": -1.8}, "PBE0-D3(BJ)_entropy_at_298_K_J_per_mol_K": 169, "ωB97M-V_Gibbs_energy_at_1_bar_kJ_per_mol": {"298 K": -25, "500 K": -62, "700 K": -99}, "D3(BJ)_dispersion's_part_of_PBE0's_value_kJ_per_mol": 22.8}, "ceilings_on_the_rate": {"method": "A rough ceiling, as no path was searched: the equilibrium constant, times the rate at which the two products would rejoin if every collision of hard spheres 5 Å across did so, and at most kT/h. A barrier to rejoining, a change of spin or the need to line up makes the real rate lower, perhaps by powers of ten. It's the forward rate alone, in the high-pressure limit, so a small molecule at a reactor's pressure can be far slower, and a surface far faster. The rates aren't checked against measurements, and an error of 10 kJ/mol changes one 8-fold at 300 °C. The methods share their entropies, whose error can be tenfold too, and isn't in the spread.", "200 °C": "In every method it's at the cap that kT/h sets, 10^13.0 per s, so the energies don't limit it.", "300 °C": "In every method it's at the cap that kT/h sets, 10^13.1 per s, so the energies don't limit it.", "400 °C": "In every method it's at the cap that kT/h sets, 10^13.1 per s, so the energies don't limit it."}, "species": [{"species": "[B(OMe)3]2", "name": "trimethoxyborane dimer", "formula": "C6H18B2O6", "spin": "singlet", "starts_relaxed": {"by the learned potential": 72, "by DFT, until clearly higher": 2}, "in_PBE0-D3(BJ)": {"bonds_to_the_centre": [{"ligand": "OMe", "count": 6, "distances_Å": {"B–O": 1.363}, "bond_order": 1.07, "relaxed_force_constant_N_per_m": 609, "ligand's_intrinsic_charge_e": -0.22}], "angles_degrees": {"O–B–O": [120]}, "distance_between_the_centres_Å": 3.272, "bond_order_between_the_centres": 0.0, "centre's_charge_e": {"intrinsic": 0.67, "Bader": 2.38}, "dipole_moment_D": 0.0, "highest_filled_level_eV": -8.06, "orbital_gap_eV": 7.94, "zero_point_energy_kJ_per_mol": 704.1, "entropy_at_298_K_J_per_mol_K": 601, "strongest_harmonic_infrared_bands_[cm⁻¹,km/mol]": [[664, 140], [1085, 232], [1406, 1416], [1526, 894], [3046, 314]], "atoms_Å": "B 0.000 0.000 0.000; C -1.381 -1.972 -0.026; O -0.127 -1.342 -0.198; H -2.049 -1.728 -0.854; H -1.854 -1.671 0.911; H -1.209 -3.048 -0.011; C -0.957 2.132 0.582; O -1.074 0.734 0.406; H -0.906 2.636 -0.385; H -0.069 2.387 1.162; H -1.845 2.471 1.115; C 2.314 -0.143 -0.649; O 1.204 0.607 -0.198; H 2.202 -0.393 -1.706; H 3.202 0.476 -0.521; H 2.432 -1.065 -0.078; B -0.798 0.545 -3.126; C 0.583 2.518 -3.100; O -0.670 1.888 -2.928; H 0.411 3.594 -3.114; H 1.252 2.272 -2.272; H 1.056 2.216 -4.037; C 0.160 -1.586 -3.708; O 0.277 -0.189 -3.531; H 0.107 -2.090 -2.740; H -0.729 -1.842 -4.288; H 1.048 -1.926 -4.240; C -3.112 0.688 -2.476; O -2.002 -0.061 -2.928; H -3.000 0.937 -1.419; H -4.000 0.070 -2.606; H -3.229 1.611 -3.047"}}, {"species": "B(OMe)3", "name": "trimethoxyborane", "formula": "C3H9BO3", "spin": "singlet", "starts_relaxed": {"by the learned potential": 32, "by DFT, until clearly higher": 1}, "in_PBE0-D3(BJ)": {"bonds_to_the_centre": [{"ligand": "OMe", "count": 3, "distances_Å": {"B–O": 1.363}, "bond_order": 1.07, "relaxed_force_constant_N_per_m": 614, "ligand's_intrinsic_charge_e": -0.23}], "angles_degrees": {"O–B–O": [120]}, "centre's_charge_e": {"intrinsic": 0.69, "Bader": 2.38}, "dipole_moment_D": 0.0, "highest_filled_level_eV": -8.16, "orbital_gap_eV": 8.04, "zero_point_energy_kJ_per_mol": 350.1, "entropy_at_298_K_J_per_mol_K": 385, "strongest_harmonic_infrared_bands_[cm⁻¹,km/mol]": [[1087, 145], [1401, 933], [1523, 441], [3042, 162], [3111, 87]], "atoms_Å": "B 0.000 0.000 0.000; C 2.308 0.672 0.019; O 1.034 0.664 -0.589; H 2.973 1.254 -0.617; H 2.704 -0.341 0.121; H 2.270 1.127 1.011; C -1.433 0.675 -1.808; O -1.229 -0.006 -0.588; H -2.476 0.538 -2.091; H -0.791 0.276 -2.596; H -1.227 1.743 -1.704; C -0.875 -1.346 1.789; O 0.195 -0.658 1.177; H -0.497 -1.791 2.709; H -1.696 -0.668 2.029; H -1.259 -2.136 1.140"}}], "notes_on_the_results": {"remarks": ["The lowest dimer found is a loose pair, with no bonded bridge."]}, "run_times": ["search over shapes, conformers and spins, with the learned potential OrbMol-v2, 2 runs (16 to 32 atoms): 51 to 331 s each on 4 vCPUs (AMD EPYC).", "PBE0-D3(BJ) relaxations and vibrations, in the DFT code (32 atoms): 166 s on 16 vCPUs (AMD EPYC).", "single points in four functionals, with PBE0's charges and bond orders, in the DFT code (32 atoms): 150 s on 16 vCPUs (AMD EPYC).", "PBE0-D3(BJ) relaxations and vibrations, in the DFT code (16 atoms): 41 s on 8 vCPUs (AMD EPYC).", "single points in four functionals, with PBE0's charges and bond orders, in the DFT code (16 atoms): 39 s on 8 vCPUs (AMD EPYC).", "CCSD(T) in a triple-zeta basis, and MP2 in a quadruple-zeta one, in the DFT code (32 atoms): 47 s on one H200.", "CCSD(T) in a triple-zeta basis, and MP2 in a quadruple-zeta one, in the DFT code (16 atoms): 62 s on 16 vCPUs (AMD EPYC)."]}